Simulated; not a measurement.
{"formula": "C5H5N5O5", "space_group": "C2/c", "property": "refractive index and optical absorption", "method": {"name": "r²SCAN+rVV10 by independent particles, moved to HSE06's gap, without excitons, local fields, phonons or spin–orbit coupling", "program": "dft", "known_error": "In our tests on three crystals of molecules or rare-gas atoms the refractive index was 6 to 9% too high, partly because their relaxed cells are denser than the measured ones."}, "notes": ["Local fields, which are strong in a molecule or a molecular ion, would lower the index most along its bonds, and can halve the birefringence, though they hardly changed a carbonate's.", "The onsets rest on HSE06's gap, which is too narrow in such crystals, and leave out excitons, which lower a real edge and so take back much of that error, or reverse it. In our two tests, that gap lay 0.3 and 0.4 eV above the measured edge of absorption.", "Coordinates of k are in the reciprocal axes of the conventional cell."], "caution": "The crystal's structure or ground state is in some doubt; see the notes after the results.", "values": {"refractive_index_at_long_wavelengths": 2.02, "electronic_permittivity": 4.2, "refractive_index_at_589_nm": 2.24, "refractive_index_at_589_nm_by_polarisation": {"at 35° from a": 1.53, "along b": 2.43, "at 55° from c": 2.75}, "birefringence_at_long_wavelengths": 0.872, "birefringence_at_589_nm": 1.224, "abbe_number": null, "onset_of_direct_absorption_at_1_per_μm_eV": 2.33, "onset_above_band_gap_eV": 0.07, "onset_of_direct_absorption_at_10_per_μm_eV": 3.27, "direct_absorption_at_589_nm_per_μm": 0, "efficiency_of_an_ideal_solar_cell_0.5_μm_thick_by_direct_absorption_percent": 15.2}, "structure": {"cell": {"a": 14.058, "b": 7.253, "c": 7.407, "beta": 109.36}, "sites": [["C", "4e", 0, 0.1677, 0.25], ["C", "8f", 0.0726, 0.2633, 0.391], ["C", "8f", 0.0757, 0.4593, 0.3887], ["H", "4e", 0, 0.0186, 0.25], ["H", "8f", 0.1307, 0.2921, 0.9787], ["H", "8f", 0.2005, 0.4787, 0.1145], ["O", "4e", 0, 0.7289, 0.25], ["O", "8f", 0.136, 0.0068, 0.0429], ["O", "8f", 0.2105, 0.2476, 0.6635], ["N", "4e", 0, 0.5484, 0.25], ["N", "8f", 0.1418, 0.4291, 0.0059], ["N", "8f", 0.1435, 0.1619, 0.5399]], "relaxed_in": "r²SCAN+rVV10", "starting_structure": "a measured one from the Crystallography Open Database"}, "ground_state": {"method": "r²SCAN+rVV10", "program": "dft", "energy_above_hull_meV_per_atom": 517, "magnetic_order": "none"}, "notes_on_the_results": {"notes": ["Every transition is moved up by 0.88 eV, which makes the least direct gap 2.33 eV, as in HSE06. The band gap in HSE06 is 2.26 eV, and without phonons nothing is absorbed between the two.", "The transition across r²SCAN+rVV10's least direct gap, at a point near k = (1, 0.19, 0), is weak: its Kane energy 2|p|²/m is 0.03 eV, as a mean over polarisations. The first transition at that point whose mean Kane energy is 1 eV or more lies 2.76 eV higher.", "Some polarisation reaches 1 per μm at 2.33 eV, and at 2.45 eV all of them do, a spread of 0.12 eV. The first polarisation lies along b and the last at 31° from c, 90° apart.", "Up to 9 eV, the mean ε₂, smoothed by 0.1 eV, has 5 peaks, of which the lowest in energy and the most prominent are 1.3 at 2.5 eV, 7.0 at 3.4 eV, 3.6 at 5.8 eV and 2.1 at 7.1 eV.", "The mean index rises by 0.0537 from 656 to 486 nm, for an Abbe number of 23.1, which doesn't count, since the crystal absorbs at or near those wavelengths.", "The mean indices, the absorption, its onsets and the efficiency are from n and k averaged over the three principal polarisations, whose permittivities are the eigenvalues of the complex tensor. The electronic permittivity is the mean of those eigenvalues in the static limit, and so needn't be the mean index squared.", "Sunlight (AM1.5G) offers 9.7 mA/cm² above the band gap of 2.26 eV, of which a film 500 nm thick on a mirror, with no reflection at its front, absorbs 8.5 by direct transitions. With only the radiative loss of a perfect absorber with that gap, a film's efficiency would be 15.2%.", "The remaining notes are on the crystal's structure and ground state.", "Its volume ends 6% smaller than in the measured structure from which it began. The calculation leaves out thermal and zero-point expansion.", "The crystal lies 517 meV per atom above another structure of this formula, a measured one (COD 4002212) in space group C2/c too, made of separate C₃H₃O₃N₃ molecules.", "In our tests on crystals of molecules, so narrow a gap in r²SCAN+rVV10 was typically 25 to 40% narrower than HSE06's, which may itself be too narrow."]}, "run_times": {"this_property": ["HSE06 single point with band energies (40 atoms, 48 k-points, bands at 5 k-points): 49 s on 16 vCPUs (Intel Xeon).", "r²SCAN+rVV10 single point with independent-particle optics (40 atoms, 48 k-points, 171 bands, k·p interpolation between the k-points): 19 s on 16 vCPUs (AMD EPYC).", "r²SCAN+rVV10 single point with independent-particle optics (40 atoms, 48 k-points, 1 k-point for the optics, 48 empty bands): 25 s on 16 vCPUs (Intel Xeon).", "Together these used 25 vCPU-minutes."]}}